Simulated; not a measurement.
{"formula": "Y2ScSe4", "space_group": "Imma", "property": "electric field gradients and quadrupole couplings", "method": {"name": "r²SCAN+rVV10", "program": "dft", "known_error": "In our tests on 74 crystals, 83 quadrupole couplings of various elements lay typically 10% from the measured ones, and within 25% four times in five, though small ones can be far off."}, "notes": ["The gradients are for atoms at rest. Vzz is the tensor's principal value of largest size. A coupling is the size of eQVzz/h, for the isotope's tabulated quadrupole moment Q (Stone, IAEA, INDC(NDS)-0833, 2021). A site's number counts its element's sites in the structure's order."], "caution": "Some of these results are doubtful; see the notes after them.", "values": {"sites": {"Y1": {"Vzz_1e21_V_per_m2": 2.07, "asymmetry": 0.06}, "Y2": {"Vzz_1e21_V_per_m2": -2.49, "asymmetry": 0.15}, "Sc": {"Vzz_1e21_V_per_m2": -1.23, "asymmetry": 0.06, "Vzz_axis": "towards a neighbouring Se", "isotope": "45Sc", "quadrupole_coupling_size_MHz": 6.53, "highest_NQR_line_MHz": 1.4}, "Se1": {"Vzz_1e21_V_per_m2": -5.98, "asymmetry": 0.08}, "Se2": {"Vzz_1e21_V_per_m2": 5.01, "asymmetry": 0.21}}}, "structure": {"cell": {"a": 7.921, "b": 7.986, "c": 11.057}, "sites": [["Y", "4a", 0, 0, 0], ["Y", "4c", 0.25, 0.25, 0.25], ["Sc", "4d", 0.25, 0.25, 0.75], ["Se", "8h", 0, 0.0095, 0.7416], ["Se", "8i", 0.2458, 0.25, 0.5054]], "relaxed_in": "r²SCAN+rVV10", "starting_structure": "a calculated one from the Alexandria database"}, "ground_state": {"method": "r²SCAN+rVV10", "program": "dft", "energy_above_hull_meV_per_atom": 21, "magnetic_order": "none"}, "notes_on_the_results": {"notes": ["At Sc, a coarser mesh of k-points changes the gradient by 9%.", "Among the atoms of Sc, Vzz lies along 2 different directions.", "At Y1, Y2, Se1 and Se2, a coarser mesh of k-points may change the gradient by up to a quarter, or by 0.04 × 10²¹ V/m² where it is small."]}, "run_times": {"this_property": ["r²SCAN+rVV10 single point with electric field gradients, 2 runs (14 atoms): 14 s (300 k-points) and 22 s (8×8×8 k-mesh) on 16 vCPUs (AMD EPYC)."]}}